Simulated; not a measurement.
{"material": "amorphous SiO₂/largely crystalline HfO₂ with an oxide layer of 50% Ce and 50% W", "family": "dipole layers between amorphous silica and largely crystalline hafnia", "design": {"dopant": "Ce", "codopant": "W", "share": 50}, "added_cations_1e14_per_cm2": {"Ce": 3.63, "W": 3.63}, "method": "Learned potentials made this structure. NEP89 quenched the two films, and PET-MAD relaxed them, and then, with every mass set to 25 u, melted the middle of the stack at 5000 K, held it at 3200 K for 4.5 ps, cooled it to 1400 K in 9 ps and then to 100 K, and relaxed it. r²SCAN at 500 eV (PAW, Γ point, dipole correction) then relaxed it for up to 12 steps, towards 0.12 eV/Å. Atoms tagged 0 stayed where the potentials put them, and those tagged 2 moved as one body. The undoped stacks' and crystalline oxides' values were calculated beforehand in the DFT code, with the same PAW files. A threshold shift is the vacuum step of a blank, which is the same stack with a layer of HfO₂, less this stack's.", "check_against_measurements": "This method missed its check: for six elements, differences between mean shifts were 0.32 V off, where 0.25 was allowed and predicting no change gives 0.44. That supports a large change's direction, and not its size. The other quantities are unchecked. No measured shift was compared for Ce. No measured shift was compared for W.", "limits": "There is no silicon channel, gate metal or fixed charge, and the layer was put at the interface by hand. The potentials have no explicit long-range electrostatics. PET-MAD's energies favour large dipoles more than r²SCAN's do, so it probably exaggerates differences between layers. The slab's free faces can set its gap. The melt's height is fixed by an assumed volume for each oxide, which the added thickness mostly repeats.", "note": "This is one small glass. Its step scatters from glass to glass by 0.6 to 1.2 V, depending on the layer, so only the mean of many is a prediction. A state's shares are as the DFT code divides it among the atoms, and another division would give other shares.", "zero_of_the_shifts": "The blank only adds HfO₂ to HfO₂, which should shift nothing, yet its vacuum step lies 0.26 ± 0.05 V from that of the stack with no layer, for an unknown cause. So the zero of these shifts is unsure by about that much, and those from the blank were mostly more negative than the measured ones.", "threshold_shift_of_all_cells_V": {"mean": -0.465, "standard_error": 0.059, "cells": 124, "mean_from_the_stack_with_no_layer": -0.196}, "r2SCAN": {"vacuum_step_hafnia_less_silica_eV": -0.3, "slab_gap_eV": 0.543, "highest_filled_state_shares": {"O": 0.96, "Si": 0.0, "Hf": 0.04, "W": 0.0, "Ce": 0.0}, "lowest_empty_state_shares": {"O": 0.04, "Si": 0.0, "Hf": 0.0, "W": 0.0, "Ce": 0.95}, "threshold_shift_V": -1.38, "largest_force_left_eV_per_angstrom": 0.072, "dopants": {"Ce": {"effective_coordination_number": 4.55, "oxygen_bond_angstrom": 2.206, "share_of_its_oxygens_on_Si": 0.47, "share_of_its_oxygens_on_Hf": 0.32}, "W": {"effective_coordination_number": 4.48, "oxygen_bond_angstrom": 1.824, "share_of_its_oxygens_on_Si": 0.32, "share_of_its_oxygens_on_Hf": 0.42}}, "Si_O_Si_bridges": 38, "oxygens_on_one_Si": 20, "O_O_bonds": 0}, "structure_from_the_learned_potentials": {"cell_angstrom": [10.5, 10.5, 30.0], "elements": "O O Si O O Si O Si Si O O O Si O O O O O O O O O O Si O O O O O Si Si O Si Si O O O O Si O O O O Si Si O Si Si Si O O Si Si O Si O O O Si O O O Si O Si O O Si O O O Si O O Hf O O O Hf O Hf O O O O O O Hf O O Hf O O O O O Hf O Hf O Hf O Hf O Hf Hf O Hf Hf Hf O Hf O O Hf O O Hf O Hf O Hf O O O O O O O O Hf Hf O Hf O O O O Hf O Hf O O O W O O Ce O O O Ce W O O O O W W O O Ce O O O O O Ce O O O O", "tags": "1011100100000111101111000110011001011110001000101000001011010010000110101212212112111221121111211222112222122221212121221122122111121112222112121111111111111111111111111111", "positions_angstrom": [[9.813, 1.036, 14.133], [4.267, 9.809, 8.657], [2.372, 7.56, 10.914], [0.924, 5.664, 19.487], [7.661, 6.086, 16.66], [1.011, 0.326, 6.61], [6.202, 9.382, 6.736], [6.545, 9.526, 12.602], [4.406, 6.244, 7.078], [1.91, 1.123, 5.508], [3.037, 5.492, 7.469], [6.726, 3.792, 5.049], [10.164, 8.204, 6.497], [1.076, 6.269, 9.846], [3.758, 5.638, 18.774], [7.944, 2.581, 11.402], [9.947, 4.115, 10.304], [7.624, 4.59, 7.467], [3.953, 9.119, 18.046], [5.294, 10.417, 12.085], [2.189, 8.616, 9.725], [3.583, 6.455, 10.592], [8.337, 10.475, 7.727], [10.288, 6.881, 9.038], [7.386, 8.302, 8.775], [1.862, 3.888, 9.212], [7.557, 9.086, 11.364], [5.408, 3.419, 7.33], [9.9, 5.67, 8.032], [10.319, 1.956, 17.093], [4.26, 1.011, 11.428], [10.489, 1.35, 7.315], [3.357, 1.663, 6.035], [0.978, 4.647, 10.318], [8.288, 2.269, 6.395], [1.576, 4.634, 11.807], [1.781, 7.416, 17.478], [5.885, 3.465, 12.531], [7.643, 7.846, 10.297], [9.252, 4.658, 5.545], [2.946, 2.609, 7.316], [0.332, 9.541, 5.884], [3.025, 0.51, 10.449], [2.288, 4.052, 7.644], [7.985, 3.82, 6.076], [8.599, 2.178, 9.031], [9.277, 2.618, 10.475], [4.647, 9.438, 7.116], [2.771, 10.01, 9.191], [0.233, 6.815, 5.862], [1.908, 10.267, 7.834], [6.268, 4.406, 8.32], [8.918, 1.454, 7.633], [4.84, 5.424, 5.712], [6.398, 2.982, 11.085], [10.433, 8.205, 8.111], [6.24, 4.437, 19.074], [6.46, 4.051, 9.861], [7.622, 9.087, 7.39], [9.112, 7.134, 10.173], [4.16, 0.255, 6.262], [5.475, 5.844, 8.287], [1.228, 4.89, 13.421], [4.175, 7.852, 6.868], [10.364, 5.351, 6.5], [8.543, 8.26, 6.337], [1.026, 4.237, 6.643], [4.688, 1.845, 16.99], [6.406, 6.854, 10.828], [4.233, 2.712, 5.118], [1.467, 6.414, 13.903], [5.255, 3.833, 5.734], [5.219, 4.334, 21.271], [6.641, 0.715, 24.891], [6.89, 2.973, 20.742], [6.644, 4.214, 24.901], [1.39, 0.713, 24.892], [8.578, 9.86, 19.855], [2.685, 9.455, 24.523], [6.21, 9.601, 19.077], [5.848, 5.194, 17.174], [9.411, 2.463, 23.132], [9.95, 6.339, 15.873], [3.53, 1.146, 17.912], [6.086, 1.099, 17.349], [9.082, 7.715, 24.944], [6.689, 5.961, 22.939], [4.174, 3.726, 19.497], [2.498, 3.105, 20.181], [6.686, 9.464, 22.934], [6.399, 6.053, 20.598], [0.219, 0.727, 21.291], [2.918, 10.498, 20.688], [8.004, 7.275, 20.885], [6.69, 2.471, 22.937], [2.544, 7.855, 20.254], [8.91, 10.111, 15.129], [1.438, 5.959, 22.939], [2.688, 2.458, 24.525], [6.642, 7.716, 24.893], [4.47, 0.198, 19.588], [0.142, 2.256, 18.644], [7.937, 9.461, 24.518], [4.158, 9.457, 23.132], [0.024, 0.712, 23.418], [7.938, 2.461, 24.522], [1.455, 10.044, 12.938], [7.938, 5.962, 24.524], [2.686, 5.956, 24.527], [0.023, 7.712, 23.418], [3.831, 7.709, 24.95], [7.758, 0.451, 18.435], [3.836, 4.207, 24.951], [3.48, 1.848, 12.584], [5.272, 7.709, 23.422], [9.392, 6.912, 18.658], [4.16, 5.959, 23.139], [7.061, 9.16, 20.937], [1.389, 7.708, 24.894], [0.026, 4.212, 23.422], [10.428, 4.194, 21.298], [1.209, 9.507, 20.781], [9.082, 0.709, 24.943], [9.409, 9.463, 23.126], [5.759, 0.346, 21.268], [3.83, 0.704, 24.945], [1.44, 2.468, 22.938], [7.569, 8.781, 16.674], [9.732, 3.32, 16.417], [9.0, 0.887, 16.866], [5.652, 8.256, 17.443], [5.277, 4.211, 23.426], [5.502, 7.756, 21.279], [0.702, 2.536, 20.536], [5.246, 2.117, 19.738], [4.162, 2.461, 23.138], [1.436, 9.46, 22.936], [9.085, 4.21, 24.945], [5.271, 0.709, 23.42], [7.978, 4.696, 20.867], [9.665, 6.063, 20.693], [1.393, 4.211, 24.9], [0.095, 7.744, 21.302], [9.41, 5.962, 23.135], [2.277, 6.68, 18.978], [7.356, 10.066, 13.878], [4.518, 3.468, 17.369], [4.452, 3.392, 14.08], [10.448, 1.758, 11.187], [5.818, 8.114, 13.049], [10.013, 8.91, 16.565], [1.002, 1.649, 13.081], [9.056, 7.383, 16.999], [5.314, 1.895, 10.548], [6.437, 4.145, 15.484], [1.036, 7.691, 11.824], [6.194, 6.891, 18.7], [4.867, 6.943, 11.952], [1.15, 8.35, 13.621], [4.954, 6.754, 16.381], [4.402, 1.744, 15.397], [1.98, 9.839, 17.091], [4.61, 5.669, 13.077], [3.426, 8.185, 12.132], [1.014, 1.2, 16.308], [0.962, 9.8, 18.81], [8.03, 2.019, 19.537], [8.649, 4.531, 15.182], [9.942, 8.624, 14.054], [10.203, 4.346, 13.622], [2.22, 3.788, 14.115], [2.165, 8.703, 15.05]]}, "structure_after_r2SCAN": {"cell_angstrom": [10.5, 10.5, 30.0], "elements": "O O Si O O Si O Si Si O O O Si O O O O O O O O O O Si O O O O O Si Si O Si Si O O O O Si O O O O Si Si O Si Si Si O O Si Si O Si O O O Si O O O Si O Si O O Si O O O Si O O Hf O O O Hf O Hf O O O O O O Hf O O Hf O O O O O Hf O Hf O Hf O Hf O Hf Hf O Hf Hf Hf O Hf O O Hf O O Hf O Hf O Hf O O O O O O O O Hf Hf O Hf O O O O Hf O Hf O O O W O O Ce O O O Ce W O O O O W W O O Ce O O O O O Ce O O O O", "tags": "1011100100000111101111000110011001011110001000101000001011010010000110101212212112111221121111211222112222122221212121221122122111121112222112121111111111111111111111111111", "positions_angstrom": [[9.569, 0.854, 14.046], [4.267, 9.809, 8.657], [2.411, 7.459, 10.817], [0.748, 5.3, 19.247], [7.529, 5.752, 16.424], [1.011, 0.326, 6.61], [6.202, 9.382, 6.736], [6.415, 9.417, 12.567], [4.406, 6.244, 7.078], [1.91, 1.123, 5.508], [3.037, 5.492, 7.469], [6.726, 3.792, 5.049], [10.164, 8.204, 6.497], [1.069, 6.222, 9.823], [3.628, 5.257, 18.566], [7.905, 2.53, 11.386], [9.926, 4.086, 10.311], [7.624, 4.59, 7.467], [3.81, 8.815, 17.824], [5.183, 10.315, 12.045], [2.237, 8.497, 9.608], [3.566, 6.288, 10.529], [8.337, 10.475, 7.727], [10.288, 6.881, 9.038], [7.386, 8.302, 8.775], [1.852, 3.852, 9.2], [7.477, 9.027, 11.356], [5.408, 3.419, 7.33], [9.9, 5.67, 8.032], [10.24, 1.64, 16.924], [4.191, 0.942, 11.392], [10.489, 1.35, 7.315], [3.357, 1.663, 6.035], [0.962, 4.599, 10.304], [8.288, 2.269, 6.395], [1.578, 4.577, 11.782], [1.668, 7.064, 17.264], [5.831, 3.409, 12.468], [7.63, 7.805, 10.284], [9.252, 4.658, 5.545], [2.946, 2.609, 7.316], [0.332, 9.541, 5.884], [2.952, 0.427, 10.44], [2.288, 4.052, 7.644], [7.985, 3.82, 6.076], [8.599, 2.178, 9.031], [9.26, 2.586, 10.49], [4.647, 9.438, 7.116], [2.759, 9.946, 9.172], [0.233, 6.815, 5.862], [1.908, 10.267, 7.834], [6.268, 4.406, 8.32], [8.918, 1.454, 7.633], [4.84, 5.424, 5.712], [6.355, 2.898, 11.046], [10.433, 8.205, 8.111], [6.125, 4.112, 18.866], [6.418, 3.99, 9.844], [7.622, 9.087, 7.39], [9.119, 7.128, 10.176], [4.16, 0.255, 6.262], [5.475, 5.844, 8.287], [1.154, 4.721, 13.38], [4.175, 7.852, 6.868], [10.364, 5.351, 6.5], [8.543, 8.26, 6.337], [1.026, 4.237, 6.643], [4.644, 1.529, 16.742], [6.437, 6.753, 10.781], [4.233, 2.712, 5.118], [1.199, 6.27, 13.82], [5.255, 3.833, 5.734], [5.042, 3.939, 21.026], [6.39, 0.322, 24.649], [6.762, 2.628, 20.572], [6.393, 3.822, 24.659], [1.139, 0.32, 24.65], [8.388, 9.526, 19.72], [2.434, 9.062, 24.281], [6.062, 9.298, 18.841], [5.718, 4.926, 17.026], [9.16, 2.07, 22.89], [9.818, 5.945, 15.663], [3.468, 0.868, 17.677], [6.06, 0.807, 17.053], [8.832, 7.322, 24.702], [6.438, 5.568, 22.698], [4.052, 3.333, 19.252], [2.426, 2.742, 20.036], [6.435, 9.072, 22.692], [6.21, 5.687, 20.391], [0.002, 0.341, 21.06], [2.616, 10.183, 20.296], [7.806, 6.904, 20.644], [6.439, 2.078, 22.696], [2.342, 7.501, 20.015], [8.748, 9.849, 15.042], [1.187, 5.566, 22.698], [2.437, 2.066, 24.284], [6.391, 7.323, 24.651], [4.298, -0.135, 19.383], [0.167, 1.884, 18.447], [7.686, 9.068, 24.276], [3.907, 9.064, 22.89], [-0.227, 0.32, 23.176], [7.687, 2.068, 24.28], [1.281, 9.939, 12.924], [7.687, 5.569, 24.283], [2.436, 5.564, 24.285], [-0.228, 7.319, 23.177], [3.58, 7.316, 24.708], [7.631, 0.167, 18.319], [3.585, 3.814, 24.71], [3.414, 1.797, 12.526], [5.021, 7.316, 23.18], [9.229, 6.575, 18.434], [3.909, 5.566, 22.897], [6.85, 8.761, 20.721], [1.139, 7.316, 24.653], [-0.224, 3.819, 23.18], [10.257, 3.792, 21.047], [0.945, 9.118, 20.554], [8.831, 0.316, 24.701], [9.158, 9.07, 22.884], [5.483, -0.059, 21.051], [3.579, 0.311, 24.703], [1.189, 2.076, 22.696], [7.464, 8.425, 16.432], [9.571, 2.981, 16.272], [8.958, 0.529, 16.792], [5.517, 7.965, 17.211], [5.026, 3.818, 23.184], [5.274, 7.373, 21.02], [0.629, 2.149, 20.397], [5.192, 1.75, 19.469], [3.912, 2.069, 22.896], [1.185, 9.067, 22.694], [8.835, 3.817, 24.704], [5.021, 0.316, 23.178], [7.805, 4.34, 20.69], [9.486, 5.668, 20.464], [1.142, 3.819, 24.658], [-0.12, 7.354, 21.058], [9.159, 5.569, 22.894], [2.126, 6.295, 18.76], [7.161, 9.96, 13.869], [4.458, 3.16, 17.095], [4.384, 3.236, 14.023], [10.407, 1.724, 11.225], [5.76, 7.969, 12.995], [9.913, 8.555, 16.353], [0.832, 1.523, 13.206], [8.947, 7.05, 16.771], [5.277, 1.801, 10.514], [6.356, 3.818, 15.323], [1.083, 7.634, 11.739], [6.043, 6.586, 18.461], [4.864, 6.786, 11.864], [0.988, 8.202, 13.53], [4.819, 6.454, 16.159], [4.315, 1.446, 15.156], [1.836, 9.54, 17.009], [4.551, 5.562, 13.037], [3.488, 8.102, 11.973], [0.906, 0.94, 16.028], [0.629, 9.356, 18.576], [7.983, 1.717, 19.403], [8.489, 4.192, 15.001], [9.736, 8.441, 13.841], [10.201, 3.973, 13.519], [2.187, 3.714, 14.127], [2.02, 8.533, 14.941]]}, "run_times": ["melt and quench of 2 cells with the learned potential PET-MAD, 64 runs (172 atoms): 3,196 to 5,453 s each on 4 vCPUs (AMD EPYC).", "r²SCAN relaxation, 128 runs (172 atoms): 432 to 8,788 s each on 16 vCPUs (AMD EPYC, Intel Xeon).", "HSE06 single point, 4 runs (172 atoms): 599 to 1,943 s each on 16 vCPUs (AMD EPYC, Intel Xeon)."]}